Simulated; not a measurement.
{"material": "amorphous HfMgO₃ on monolayer MoTe₂", "family": "amorphous insulators on monolayer channels", "design": {"channel": "MoTe2", "host": "Hf", "guest": "Mg", "share": 0.5, "nitrogen": 0}, "what": "one periodic stack of amorphous HfMgO₃ and monolayer MoTe₂, with two interfaces", "formula": "Hf30Mg30Mo12H8O94Te24", "method": "A stack is periodic, with one perfect trigonal prismatic sheet of 12 formula units between the two faces of a film of the insulator. The film was melted and quenched alone by the learned potential PET-MAD, with every mass set to 25 u, and four hydrogens on each face, which extra anions balance (two H₂O in an oxide). Restraints kept it within 21 Å, the anions apart, and each hydrogen on an anion near its face. That potential, with D3's dispersion, laid the sheet on the film and set the stack's height. Then r²SCAN+rVV10 relaxed its atoms for up to about eight steps at Γ, and r²SCAN at one other k-point lined up the sheet and the film's middle by the potentials at their atoms. The insulator's edges are medians over 6 cells of the glass alone, which PET-MAD quenched and r²SCAN relaxed. They are from PBE0 with 1/ε∞ of exact exchange, in one snapshot of PET-MAD's zero-point and 300 K vibrations. The sheet is cut from the 2H crystal, as r²SCAN+rVV10 relaxes that. Its edges are the free sheet's in HSE06, each moved as spin–orbit coupling moves r²SCAN's. The code is our DFT code, but for the crystal, the spin–orbit shifts and the glass's ε∞, which are VASP's.", "check_against_measurements": {"summary": "This method failed its check, against 20 barriers for holes by photoemission on MoS₂ and WS₂ of one or more layers. A change of insulator was 1.31 eV off (root mean square), where 0.5 was allowed and predicting no change gives 1.28. The values were 1.0 eV off, and the worst, one each of TiO₂ and ZnO, 2.5 eV. Three changes of channel on silica were 0.95 eV off, against 0.57. Six conduction edges by internal photoemission were from 0.4 eV too low to 1.4 eV too high. These figures are from before hydrogen was tethered to the anions in the melt. The channel's gap, which the barrier for electrons subtracts, is unchecked, as are the density, the permittivity and the bonds.", "properties": {}}, "caveats": ["The barriers rest on the dipoles of the film's faces, which the potential and the assumed amount of hydrogen set, and the standard errors leave that out. The potential feels no long-range field, and nothing keeps a film unpolarised. So a stack's barriers are for the film's middle, between faces whose own can differ by 2 eV. An insulator that is grown on a sheet may meet it quite differently, and its screening of the sheet's gap isn't included.", "A stack has a gap if r²SCAN gives it over 0.3 eV at its one k-point. The others are averaged in, and the mean is unsound if they are the majority.", "By our own rule, a cell is partly crystallised if its cations' strongest Bragg peak is over half a perfect crystal's. Glassy ones have 0.15 to 0.4 of it, and some lie between.", "The hybrid's gaps of these glasses can miss those of real films by about 2 eV either way. Silica's is 9.9 eV against a measured 8.9 (Afanas'ev and Stesmans, 2000).", "The quick quench leaves defects in some films, such as molecules of water, or silicon with under four anions."], "this_stack": {"electron_barrier_ev": 2.44, "hole_barrier_ev": 2.352, "r2scan_gap_at_one_k_point_ev": 1.517}, "mean_of_all_stacks": {"electron_barrier_ev": 2.432, "hole_barrier_ev": 2.361, "percent_with_a_gap": 100.0}, "partly_crystallised": false, "strongest_bragg_peak_of_the_cations": 0.186, "closest_pair_across_without_hydrogen": {"atoms": "Te–Mg", "angstrom": 3.06}, "hydrogens_on_no_anion": 0, "oxygens_with_two_or_more_hydrogens": 0, "quench_ps": 15.0, "structure_from_learned_potential": {"lattice_angstrom": [[12.271, 0.0, 0.0], [-6.135, 10.627, 0.0], [0.0, 0.0, 24.981]], "sites_fractional": [["Mo", 0.17, 0.678, 0.0686], ["Te", 0.8378, 0.3458, 0.9956], ["Te", 0.8372, 0.3416, 0.1398], ["Mo", 0.3364, 0.0104, 0.0679], ["Te", 0.0025, 0.6778, 0.9975], ["Te", 0.0032, 0.6777, 0.1408], ["Mo", 0.1692, 0.1771, 0.067], ["Te", 0.8366, 0.8427, 0.9966], ["Te", 0.835, 0.8447, 0.1412], ["Mo", 0.337, 0.5139, 0.0667], ["Te", 0.0019, 0.1762, 0.9955], ["Te", 0.0017, 0.1756, 0.1387], ["Mo", 0.5024, 0.8437, 0.0676], ["Te", 0.1695, 0.5125, 0.9956], ["Te", 0.1699, 0.5104, 0.1396], ["Mo", 0.5036, 0.3452, 0.0667], ["Te", 0.1688, 0.0089, 0.9965], ["Te", 0.1717, 0.0131, 0.1406], ["Mo", 0.6695, 0.6783, 0.0691], ["Te", 0.3358, 0.3446, 0.995], ["Te", 0.3373, 0.3475, 0.1364], ["Mo", 0.8348, 0.0092, 0.0676], ["Te", 0.5053, 0.6785, 0.9952], ["Te", 0.5017, 0.6778, 0.1403], ["Mo", 0.672, 0.1774, 0.0665], ["Te", 0.3353, 0.8433, 0.9958], ["Te", 0.3368, 0.8448, 0.1404], ["Mo", 0.8368, 0.5103, 0.0694], ["Te", 0.503, 0.1762, 0.9954], ["Te", 0.5068, 0.1806, 0.1371], ["Mo", 0.0027, 0.8449, 0.0694], ["Te", 0.6713, 0.5117, 0.998], ["Te", 0.6679, 0.5098, 0.1406], ["Mo", 0.0038, 0.3443, 0.0672], ["Te", 0.6694, 0.0093, 0.9951], ["Te", 0.6681, 0.0098, 0.139], ["O", 0.7224, 0.2129, 0.4211], ["Hf", 0.7876, 0.5966, 0.802], ["Mg", 0.0144, 0.8684, 0.3339], ["Mg", 0.02, 0.6818, 0.4025], ["Mg", 0.6077, 0.8023, 0.6869], ["O", 0.201, 0.0765, 0.4745], ["O", 0.4294, 0.0914, 0.2493], ["Mg", 0.7759, 0.1692, 0.3491], ["O", 0.1923, 0.4326, 0.409], ["O", 0.7711, 0.6307, 0.877], ["Mg", 0.5221, 0.7763, 0.4422], ["Hf", 0.6487, 0.3557, 0.7001], ["O", 0.4889, 0.9102, 0.4215], ["O", 0.355, 0.9306, 0.6714], ["O", 0.4976, 0.9433, 0.5476], ["O", 0.6652, 0.542, 0.5592], ["O", 0.1878, 0.6827, 0.3928], ["Hf", 0.5534, 0.2245, 0.3929], ["Hf", 0.809, 0.7205, 0.5236], ["O", 0.6434, 0.4609, 0.7647], ["Hf", 0.8371, 0.9455, 0.4275], ["O", 0.539, 0.1823, 0.4807], ["Hf", 0.5121, 0.0161, 0.6297], ["O", 0.4745, 0.0282, 0.7844], ["O", 0.2818, 0.1081, 0.6859], ["O", 0.5064, 0.5248, 0.2574], ["Mg", 0.5902, 0.3507, 0.5281], ["O", 0.9764, 0.3082, 0.5939], ["Mg", 0.1461, 0.6397, 0.6462], ["O", 0.1766, 0.3346, 0.6764], ["O", 0.7841, 0.0691, 0.267], ["Hf", 0.3585, 0.0805, 0.505], ["Mg", 0.531, 0.9315, 0.3417], ["Hf", 0.341, 0.7573, 0.5448], ["O", 0.2881, 0.8746, 0.4933], ["Mg", 0.1042, 0.1309, 0.2873], ["O", 0.7901, 0.1317, 0.7978], ["Hf", 0.4499, 0.3726, 0.3028], ["O", 0.9056, 0.6932, 0.5859], ["O", 0.6269, 0.6627, 0.7919], ["O", 0.9563, 0.2947, 0.7303], ["Mg", 0.0838, 0.0569, 0.5391], ["O", 0.6885, 0.416, 0.418], ["O", 0.9112, 0.5377, 0.7931], ["Mg", 0.2842, 0.9617, 0.2878], ["O", 0.4812, 0.3568, 0.6914], ["Mg", 0.0551, 0.8973, 0.4595], ["O", 0.7922, 0.297, 0.285], ["O", 0.3451, 0.489, 0.7429], ["Hf", 0.3248, 0.5026, 0.6553], ["O", 0.4066, 0.2561, 0.5361], ["O", 0.0341, 0.9129, 0.6568], ["O", 0.19, 0.0363, 0.3181], ["Mg", 0.9037, 0.24, 0.2537], ["Hf", 0.2113, 0.1092, 0.3904], ["Mg", 0.5364, 0.5964, 0.5228], ["Hf", 0.4614, 0.6273, 0.3081], ["O", 0.37, 0.0697, 0.4107], ["Hf", 0.9257, 0.1894, 0.5288], ["O", 0.6866, 0.7582, 0.5644], ["Mg", 0.0419, 0.2586, 0.4144], ["O", 0.442, 0.6395, 0.3913], ["O", 0.0077, 0.9765, 0.3999], ["O", 0.5148, 0.6172, 0.6699], ["O", 0.2185, 0.7895, 0.5972], ["Hf", 0.2129, 0.9619, 0.6275], ["Mg", 0.2864, 0.3185, 0.5356], ["O", 0.4593, 0.7094, 0.5149], ["O", 0.3241, 0.4276, 0.3268], ["Mg", 0.1437, 0.1605, 0.6725], ["O", 0.7526, 0.7914, 0.3717], ["Mg", 0.608, 0.2016, 0.2756], ["O", 0.586, 0.1112, 0.3424], ["Mg", 0.6628, 0.8408, 0.8056], ["O", 0.1273, 0.7922, 0.2805], ["O", 0.079, 0.465, 0.803], ["Hf", 0.1598, 0.3958, 0.7531], ["Mg", 0.8859, 0.3581, 0.789], ["O", 0.7749, 0.411, 0.5259], ["Hf", 0.8756, 0.2507, 0.6595], ["O", 0.8484, 0.9333, 0.7946], ["Mg", 0.5153, 0.5104, 0.7378], ["Hf", 0.3041, 0.8689, 0.4089], ["O", 0.3509, 0.8724, 0.329], ["Mg", 0.1214, 0.5314, 0.4388], ["O", 0.8647, 0.0242, 0.5771], ["Hf", 0.4079, 0.2555, 0.6243], ["O", 0.681, 0.8998, 0.4752], ["O", 0.7185, 0.2851, 0.7564], ["O", 0.5901, 0.896, 0.748], ["Mg", 0.0832, 0.4702, 0.5556], ["O", 0.9683, 0.3085, 0.3532], ["O", 0.5506, 0.5246, 0.3583], ["Hf", 0.1012, 0.6226, 0.7645], ["O", 0.7581, 0.0053, 0.3685], ["O", 0.9098, 0.1228, 0.4528], ["Hf", 0.8049, 0.4903, 0.5986], ["Mg", 0.2128, 0.6976, 0.3118], ["O", 0.5651, 0.8768, 0.6266], ["Hf", 0.1494, 0.4052, 0.3188], ["O", 0.9554, 0.0948, 0.6885], ["Hf", 0.3693, 0.4536, 0.4099], ["O", 0.1021, 0.2249, 0.7867], ["Mg", 0.8928, 0.9529, 0.6415], ["O", 0.5252, 0.8189, 0.8511], ["O", 0.2455, 0.759, 0.7943], ["O", 0.685, 0.6472, 0.4636], ["Mg", 0.4251, 0.8516, 0.7984], ["O", 0.137, 0.2139, 0.3627], ["O", 0.8929, 0.7531, 0.7616], ["O", 0.0588, 0.5188, 0.2905], ["O", 0.944, 0.9544, 0.2864], ["O", 0.1059, 0.2267, 0.5228], ["O", 0.3911, 0.072, 0.5888], ["O", 0.9517, 0.5005, 0.4058], ["O", 0.7047, 0.1006, 0.6692], ["Hf", 0.7718, 0.9228, 0.3018], ["O", 0.3684, 0.4015, 0.6046], ["O", 0.3852, 0.2881, 0.388], ["Hf", 0.6694, 0.9203, 0.556], ["O", 0.1741, 0.5542, 0.7062], ["O", 0.05, 0.6912, 0.6956], ["O", 0.9803, 0.3682, 0.4876], ["O", 0.7327, 0.1092, 0.5345], ["O", 0.0017, 0.558, 0.5888], ["O", 0.5661, 0.3089, 0.3185], ["O", 0.9618, 0.7079, 0.4781], ["O", 0.2998, 0.2404, 0.2565], ["O", 0.9131, 0.9003, 0.4975], ["O", 0.2628, 0.5896, 0.6003], ["O", 0.5392, 0.1579, 0.6885], ["Hf", 0.7225, 0.6138, 0.3896], ["Mg", 0.6581, 0.6325, 0.6287], ["Hf", 0.6399, 0.0942, 0.7505], ["Hf", 0.0728, 0.7228, 0.5429], ["Mg", 0.9049, 0.4308, 0.3322], ["O", 0.1206, 0.9095, 0.552], ["Hf", 0.8239, 0.378, 0.4554], ["Hf", 0.9135, 0.738, 0.6848], ["O", 0.2907, 0.5966, 0.2913], ["O", 0.3958, 0.4555, 0.4866], ["O", 0.1674, 0.6298, 0.5083], ["O", 0.8897, 0.6746, 0.3558], ["Hf", 0.9296, 0.1132, 0.766], ["O", 0.6032, 0.3322, 0.6105], ["O", 0.2036, 0.1304, 0.6006], ["O", 0.5743, 0.8134, 0.2976], ["O", 0.8151, 0.3742, 0.6558], ["Mg", 0.3802, 0.0548, 0.729], ["O", 0.1374, 0.8681, 0.3984], ["O", 0.772, 0.792, 0.6704], ["O", 0.0819, 0.2824, 0.2605], ["Mg", 0.6113, 0.0583, 0.4733], ["O", 0.7578, 0.5564, 0.6674], ["H", 0.2888, 0.2892, 0.2288], ["H", 0.3962, 0.1441, 0.2375], ["H", 0.0742, 0.7574, 0.2496], ["H", 0.0596, 0.5263, 0.2521], ["H", 0.7497, 0.5825, 0.9095], ["H", 0.5797, 0.626, 0.8243], ["H", 0.5027, 0.7902, 0.8869], ["H", 0.8746, 0.8722, 0.7838]]}, "structure_after_r2scan": {"lattice_angstrom": [[12.271, 0.0, 0.0], [-6.135, 10.627, 0.0], [0.0, 0.0, 24.981]], "sites_fractional": [["Mo", 0.1277, 0.7343, 0.0674], ["Te", 0.7933, 0.4009, 0.9931], ["Te", 0.7924, 0.4015, 0.139], ["Mo", 0.2904, 0.0654, 0.0677], ["Te", 0.9608, 0.7357, 0.9956], ["Te", 0.9579, 0.7328, 0.1384], ["Mo", 0.1284, 0.2345, 0.0678], ["Te", 0.7925, 0.8999, 0.9946], ["Te", 0.7916, 0.8997, 0.1408], ["Mo", 0.2897, 0.5647, 0.0678], ["Te", 0.9584, 0.2326, 0.9963], ["Te", 0.9567, 0.2338, 0.1369], ["Mo", 0.4588, 0.9034, 0.0681], ["Te", 0.1264, 0.5681, 0.9946], ["Te", 0.1245, 0.5668, 0.1396], ["Mo", 0.4583, 0.4041, 0.0667], ["Te", 0.1256, 0.0672, 0.9955], ["Te", 0.1251, 0.0668, 0.1403], ["Mo", 0.6285, 0.7353, 0.0676], ["Te", 0.2907, 0.4007, 0.9946], ["Te", 0.2932, 0.4016, 0.14], ["Mo", 0.7884, 0.0625, 0.0673], ["Te", 0.4584, 0.7343, 0.9973], ["Te", 0.4591, 0.7338, 0.1394], ["Mo", 0.63, 0.2344, 0.0661], ["Te", 0.2927, 0.9012, 0.9952], ["Te", 0.2912, 0.9001, 0.14], ["Mo", 0.7916, 0.5654, 0.0659], ["Te", 0.4588, 0.234, 0.9958], ["Te", 0.4627, 0.238, 0.1362], ["Mo", 0.9582, 0.9023, 0.0678], ["Te", 0.6245, 0.5685, 0.9956], ["Te", 0.6277, 0.5678, 0.1391], ["Mo", 0.9583, 0.4034, 0.0665], ["Te", 0.6249, 0.0654, 0.9944], ["Te", 0.6266, 0.0683, 0.14], ["O", 0.7338, 0.2033, 0.4206], ["Hf", 0.7973, 0.5816, 0.804], ["Mg", 0.0247, 0.8554, 0.333], ["Mg", 0.0292, 0.6696, 0.4024], ["Mg", 0.6167, 0.7895, 0.6862], ["O", 0.2127, 0.064, 0.475], ["O", 0.4456, 0.0802, 0.2447], ["Mg", 0.7829, 0.1569, 0.3498], ["O", 0.1994, 0.4188, 0.407], ["O", 0.788, 0.5948, 0.8819], ["Mg", 0.5331, 0.764, 0.4416], ["Hf", 0.6603, 0.3425, 0.7005], ["O", 0.4994, 0.8977, 0.4203], ["O", 0.3654, 0.9163, 0.6721], ["O", 0.5071, 0.9331, 0.5475], ["O", 0.6727, 0.5291, 0.5601], ["O", 0.197, 0.6711, 0.3931], ["Hf", 0.5604, 0.2151, 0.3919], ["Hf", 0.8177, 0.7067, 0.5246], ["O", 0.6564, 0.4501, 0.7648], ["Hf", 0.8473, 0.9327, 0.428], ["O", 0.5505, 0.1731, 0.4803], ["Hf", 0.5212, 0.0035, 0.63], ["O", 0.485, 0.0155, 0.7854], ["O", 0.2924, 0.0948, 0.6863], ["O", 0.5194, 0.5162, 0.2583], ["Mg", 0.6007, 0.3413, 0.5286], ["O", 0.9881, 0.2967, 0.5947], ["Mg", 0.1576, 0.6273, 0.6464], ["O", 0.1863, 0.3206, 0.6784], ["O", 0.7894, 0.0534, 0.2658], ["Hf", 0.3709, 0.0691, 0.5052], ["Mg", 0.5382, 0.9199, 0.34], ["Hf", 0.3517, 0.7462, 0.5449], ["O", 0.2981, 0.8617, 0.4928], ["Mg", 0.118, 0.1189, 0.2863], ["O", 0.7989, 0.1172, 0.7987], ["Hf", 0.4598, 0.3603, 0.3011], ["O", 0.9154, 0.6795, 0.5864], ["O", 0.6366, 0.6486, 0.7964], ["O", 0.9665, 0.2821, 0.7311], ["Mg", 0.0939, 0.0441, 0.5392], ["O", 0.6982, 0.4066, 0.4175], ["O", 0.9221, 0.526, 0.792], ["Mg", 0.2964, 0.9509, 0.2842], ["O", 0.4933, 0.3448, 0.6917], ["Mg", 0.0652, 0.8842, 0.4603], ["O", 0.8027, 0.284, 0.2838], ["O", 0.3556, 0.4746, 0.7449], ["Hf", 0.3339, 0.4888, 0.6565], ["O", 0.4171, 0.2434, 0.5371], ["O", 0.0437, 0.9004, 0.6581], ["O", 0.2042, 0.0254, 0.3166], ["Mg", 0.9167, 0.2247, 0.258], ["Hf", 0.2212, 0.092, 0.3901], ["Mg", 0.5451, 0.5837, 0.5226], ["Hf", 0.4731, 0.6156, 0.3099], ["O", 0.3808, 0.0568, 0.4108], ["Hf", 0.9365, 0.1789, 0.5288], ["O", 0.6972, 0.7473, 0.5646], ["Mg", 0.049, 0.2419, 0.4115], ["O", 0.4496, 0.623, 0.3928], ["O", 0.0176, 0.9638, 0.4001], ["O", 0.5238, 0.6037, 0.6712], ["O", 0.2287, 0.7772, 0.5974], ["Hf", 0.2221, 0.9482, 0.6276], ["Mg", 0.2962, 0.3054, 0.5366], ["O", 0.4698, 0.6982, 0.5147], ["O", 0.3349, 0.4143, 0.3265], ["Mg", 0.1536, 0.1465, 0.6724], ["O", 0.758, 0.7784, 0.3728], ["Mg", 0.6201, 0.1899, 0.2747], ["O", 0.5938, 0.0996, 0.3422], ["Mg", 0.6731, 0.8289, 0.806], ["O", 0.1356, 0.7799, 0.2798], ["O", 0.0897, 0.4535, 0.8041], ["Hf", 0.1705, 0.3826, 0.7548], ["Mg", 0.8965, 0.3474, 0.7893], ["O", 0.7857, 0.4031, 0.5258], ["Hf", 0.8875, 0.2345, 0.66], ["O", 0.8587, 0.9208, 0.7948], ["Mg", 0.5261, 0.4969, 0.7385], ["Hf", 0.3147, 0.8577, 0.4084], ["O", 0.3591, 0.8612, 0.3278], ["Mg", 0.1301, 0.5184, 0.4389], ["O", 0.8738, 0.0134, 0.5782], ["Hf", 0.4189, 0.2424, 0.6248], ["O", 0.6907, 0.8896, 0.4752], ["O", 0.7277, 0.2721, 0.758], ["O", 0.5996, 0.8825, 0.7481], ["Mg", 0.0947, 0.4581, 0.5561], ["O", 0.9767, 0.2917, 0.3499], ["O", 0.5586, 0.5108, 0.3587], ["Hf", 0.1122, 0.61, 0.7641], ["O", 0.7765, 0.9985, 0.3684], ["O", 0.9205, 0.1105, 0.4533], ["Hf", 0.8172, 0.4752, 0.5996], ["Mg", 0.222, 0.6853, 0.312], ["O", 0.5728, 0.8635, 0.6261], ["Hf", 0.1622, 0.395, 0.318], ["O", 0.9637, 0.0836, 0.6889], ["Hf", 0.3769, 0.4367, 0.4094], ["O", 0.1101, 0.2119, 0.7894], ["Mg", 0.902, 0.94, 0.6421], ["O", 0.535, 0.8063, 0.8511], ["O", 0.2556, 0.748, 0.7935], ["O", 0.6949, 0.6347, 0.4641], ["Mg", 0.4356, 0.8385, 0.7977], ["O", 0.1515, 0.2007, 0.3633], ["O", 0.8989, 0.738, 0.7625], ["O", 0.0696, 0.5074, 0.2904], ["O", 0.9537, 0.942, 0.2865], ["O", 0.1158, 0.2136, 0.5237], ["O", 0.4004, 0.0587, 0.5894], ["O", 0.9607, 0.4866, 0.405], ["O", 0.7149, 0.0869, 0.6701], ["Hf", 0.7817, 0.9114, 0.3022], ["O", 0.3774, 0.3878, 0.606], ["O", 0.3996, 0.2734, 0.3871], ["Hf", 0.68, 0.9094, 0.5558], ["O", 0.185, 0.5407, 0.7068], ["O", 0.0598, 0.6788, 0.6959], ["O", 0.9882, 0.3568, 0.4883], ["O", 0.7433, 0.0987, 0.5343], ["O", 0.0127, 0.544, 0.59], ["O", 0.5776, 0.2988, 0.3168], ["O", 0.9726, 0.6948, 0.4784], ["O", 0.3114, 0.2329, 0.2527], ["O", 0.9225, 0.8867, 0.4982], ["O", 0.2746, 0.5779, 0.6015], ["O", 0.5491, 0.1444, 0.6896], ["Hf", 0.7304, 0.6002, 0.3899], ["Mg", 0.6662, 0.6179, 0.6291], ["Hf", 0.6496, 0.082, 0.7509], ["Hf", 0.0819, 0.709, 0.5434], ["Mg", 0.9143, 0.4179, 0.3311], ["O", 0.1297, 0.896, 0.5527], ["Hf", 0.8324, 0.3671, 0.4553], ["Hf", 0.9223, 0.7247, 0.6857], ["O", 0.3024, 0.5857, 0.2922], ["O", 0.404, 0.4411, 0.4864], ["O", 0.1777, 0.6171, 0.5088], ["O", 0.8982, 0.6637, 0.3564], ["Hf", 0.9392, 0.1018, 0.7669], ["O", 0.6141, 0.3171, 0.6109], ["O", 0.2135, 0.117, 0.601], ["O", 0.5838, 0.8015, 0.2992], ["O", 0.8256, 0.3583, 0.6568], ["Mg", 0.3889, 0.0402, 0.7299], ["O", 0.148, 0.8584, 0.398], ["O", 0.7812, 0.7783, 0.6706], ["O", 0.0961, 0.2694, 0.2605], ["Mg", 0.6238, 0.0472, 0.472], ["O", 0.7681, 0.5429, 0.6673], ["H", 0.2943, 0.2842, 0.2284], ["H", 0.4151, 0.1338, 0.231], ["H", 0.0794, 0.7436, 0.2498], ["H", 0.0706, 0.5169, 0.252], ["H", 0.7192, 0.5796, 0.905], ["H", 0.5759, 0.6121, 0.8252], ["H", 0.5108, 0.7813, 0.8875], ["H", 0.8839, 0.8587, 0.7841]]}, "definitions": "The barrier for holes is the channel's valence edge less the insulator's, and that for electrons is the insulator's conduction edge less the channel's. By our own rule, the glass's valence edge passes over one filled level for every 20 anions, which in oxides usually puts it 0.2 to 0.7 eV under the highest, and with nitrogen can put it further. Its conduction edge passes over up to as many empty levels that are spread over fewer than ten atoms.", "run_times": ["r²SCAN and HSE06 on the channel in our DFT code, 2 runs (3 to 12 atoms): 17 to 235 s each on 16 vCPUs (AMD EPYC, Intel Xeon).", "melt, quench and vibrations of the glass with PET-MAD, 6 runs (110 atoms): 1,648 to 2,528 s each on 4 vCPUs (AMD EPYC).", "r²SCAN relaxation of the glass in our DFT code, 6 runs (110 atoms): 123 to 495 s each on 16 vCPUs (AMD EPYC, Intel Xeon).", "levels of the glass in our DFT code, once with HSE06 and twice with dielectric-dependent PBE0, 6 runs (110 atoms): 381 to 506 s each on 16 vCPUs (AMD EPYC).", "melt and quench of the film with PET-MAD, 16 runs (162 atoms): 2,779 to 4,248 s each on 4 vCPUs (AMD EPYC).", "relaxation of the sheet on the film with PET-MAD and D3, 16 runs (198 atoms): 366 to 785 s each on 4 vCPUs (AMD EPYC, Intel Xeon).", "r²SCAN+rVV10 relaxation of the stack in our DFT code, 15 runs (198 atoms): 132 to 308 s each on 16 vCPUs (AMD EPYC, Intel Xeon).", "r²SCAN+rVV10 relaxation of the stack in our DFT code, with no result as it stopped with an error, 2 runs: 454 to 759 s each on 16 vCPUs (AMD EPYC, Intel Xeon)."]}